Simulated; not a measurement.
{"formula": "MgHfPt2", "space_group": "Fm-3m", "property": "phonon-limited electrical resistivity", "method": {"name": "An attempt at harmonic phonons and their coupling to the electrons by linear response in r²SCAN, without spin–orbit coupling", "program": "dft", "known_error": "In our tests, several metals that have been made had an imaginary phonon in PBEsol, and of the 48 that didn't, three had one in r²SCAN."}, "values": {"resistivity_300K_microohm_cm": null}, "structure": {"cell": {"a": 6.479}, "sites": [["Mg", "4a", 0, 0, 0], ["Hf", "4b", 0.5, 0.5, 0.5], ["Pt", "8c", 0.25, 0.25, 0.25]], "relaxed_in": "r²SCAN", "starting_structure": "a calculated one from the Alexandria database"}, "ground_state": {"method": "r²SCAN", "program": "dft", "energy_above_hull_meV_per_atom": 9, "magnetic_order": "none"}, "notes_on_the_results": {"notes": ["No value is given. In r²SCAN it has an imaginary harmonic phonon, of 2.8i meV at q = (0.5, 0.5, 0) in the reciprocal axes of the cell that is given. The crystal may distort, or be held by its atoms' own motion, or the functional may be wrong. A mode this small can also come from too few k-points. In that phonon, Pt has 64% of the atoms' mean square displacement, Hf 21% and Mg 14%. Of the mean square motion between Pt and its nearest neighbours (Mg and Hf), 3% is along the bonds and the rest across them. There were 2 runs, in which the phonons' mesh, the k-points and the Fermi surface's mesh stood for supercells of the following widths. At 14, 41 and 101 Å, some phonons came out imaginary between the calculated wavevectors. At 18, 37 and 110 Å, a calculated phonon was imaginary, at 2.8i meV. Spin–orbit coupling is left out, which may matter with Pt."]}, "run_times": {"this_property": ["r²SCAN single point (4 atoms, 5×5×5 k-mesh): 3 s on 4 vCPUs (Intel Xeon Platinum 8488C).", "r²SCAN relaxation, 2 runs (4 atoms, 4 steps): 10 s (8×8×8 k-mesh) and 11 s (15×15×15 k-mesh) on 4 vCPUs (Intel Xeon).", "r²SCAN DFPT electron–phonon coupling with its ground state, Boltzmann resistivity and Eliashberg equations, completed despite an imaginary phonon (4 atoms, 9×9×9 k-mesh, 3×3×3 q-mesh, 22×22×22 fine k- and q-mesh): 8.3 min on 16 vCPUs (Intel Xeon).", "r²SCAN DFPT electron–phonon coupling with its ground state, Boltzmann resistivity and Eliashberg equations, stopped early after an imaginary phonon (4 atoms, 8×8×8 k-mesh, 4×4×4 q-mesh): 92 s on 16 vCPUs (Intel Xeon).", "Together these used 2.6 vCPU-hours."]}}